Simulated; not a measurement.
{"formula": "SrPdZnGa2", "space_group": "I-4m2", "property": "electric field gradients and quadrupole couplings", "method": {"name": "r²SCAN", "program": "our DFT code", "known_error": "In our tests on 74 crystals, 83 quadrupole couplings of various elements lay typically 10% from the measured ones, and within 25% four times in five, though small ones can be far off."}, "notes": ["The gradients are for atoms at rest. Vzz is the tensor's principal value of largest size. A coupling is the size of eQVzz/h, for the isotope's tabulated quadrupole moment Q (Stone, IAEA, INDC(NDS)-0833, 2021).", "The gradient at Pd is what is left of large parts that cancel. In our repeats of gradients over 0.3 × 10²¹ V/m² that passed our other checks, our DFT code's and VASP's sizes differed by over a quarter at 3 of 36 sites of Pd and 12 of 55 of Pt."], "caution": "Some of these results are doubtful; see the notes after them.", "structure": {"cell": {"a": 4.442, "c": 10.242}, "sites": [["Sr", "2a", 0, 0, 0], ["Pd", "2c", 0, 0.5, 0.25], ["Zn", "2d", 0, 0.5, 0.75], ["Ga", "4e", 0, 0, 0.3715]], "relaxed_in": "r²SCAN", "starting_structure": "a calculated one from the Alexandria database"}, "values": {"sites": {"Sr": {"Vzz_1e21_V_per_m2": -0.68, "asymmetry": 0.0, "isotope": "87Sr", "quadrupole_coupling_size_MHz": 5.04, "highest_NQR_line_MHz": 0.84}, "Pd": {"Vzz_1e21_V_per_m2": 4.75, "asymmetry": 0.0, "isotope": "105Pd", "quadrupole_coupling_size_MHz": 75.8, "highest_NQR_line_MHz": 22.7}, "Zn": {"Vzz_1e21_V_per_m2": null}, "Ga": {"Vzz_1e21_V_per_m2": 2.46, "asymmetry": 0.18, "Vzz_axis": "along c (towards a neighbouring Ga)", "isotope": "69Ga", "quadrupole_coupling_size_MHz": 10.2, "highest_NQR_line_MHz": 5.11}}}, "ground_state": {"method": "r²SCAN", "program": "our DFT code", "energy_above_hull_meV_per_atom": 41, "magnetic_order": "none"}, "notes_on_the_results": {"notes": ["In 10²¹ V/m², Vzz comes out as +0.22 (asymmetry 0.00) at Zn. That isn't given as a value, since it changes much with the k-points.", "By Löwdin's projections, Ga's p orbital along the axis of Vzz holds 0.78 electrons, and the two across it 0.87 each on average. These counts move charge from anions to cations, so they compare only between sites with like neighbours, and to about 0.03 electron. In our tests an imbalance of under 0.2 electron followed the gradient poorly.", "At Sr and Pd, a coarser mesh of k-points may change the gradient by up to a quarter, or by 0.04 × 10²¹ V/m² where it is small."]}, "run_times": {"this_property": ["Our DFT code, r²SCAN single point with electric field gradients, 2 runs (5 atoms): 31 s (2,025 k-points) and 64 s (4,000 k-points) on 4 vCPUs (AMD EPYC).", "Our DFT code, r²SCAN single point (5 atoms, 864 k-points): 22 s on 4 vCPUs (AMD EPYC).", "Together these used 7.8 vCPU-minutes."]}}